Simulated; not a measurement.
{"formula": "Ba2ErCu3O7", "space_group": "Pmmm", "property": "band gap", "method": {"name": "HSE06, without phonons or spin–orbit coupling", "program": "our DFT code", "known_error": "In our tests HSE06 left no gap in two magnets that are measured to have one of about 1 eV or more."}, "notes": ["The calculation keeps the crystal's symmetry, so it could miss a gap that needs orbitals or charges to order, or atoms to pair.", "The remaining notes are on the crystal's structure and ground state.", "Er is calculated as trivalent, with its 4f electrons held in the core, so their moment and levels are left out. Its PAW file is pslibrary's, regenerated with an added f projector that was set by agreement with VASP.", "Without a U, r²SCAN can turn an insulating oxide or halide with moments into a metal.", "r²SCAN can give a metal moments that are too large, or that the real one lacks, and can choose the wrong order."], "caution": "Some of these results are doubtful; see the notes after them.", "structure": {"cell": {"a": 3.806, "b": 3.858, "c": 11.615}, "sites": [["Ba", "2q", 0, 0, 0.3172], ["Er", "1a", 0, 0, 0], ["Cu", "1h", 0.5, 0.5, 0.5], ["Cu", "2t", 0.5, 0.5, 0.1434], ["O", "1d", 0.5, 0, 0.5], ["O", "2r", 0, 0.5, 0.1199], ["O", "2s", 0.5, 0, 0.1202], ["O", "2t", 0.5, 0.5, 0.3407]], "relaxed_in": "r²SCAN", "starting_structure": "a calculated one from the Materials Project"}, "values": {"band_gap_eV": 0.0, "sizes_of_the_largest_moments_within_atomic_spheres_μB": {"Cu": 0.65}}, "ground_state": {"method": "r²SCAN", "program": "our DFT code", "energy_above_hull_meV_per_atom": 12, "band_gap_eV": 0.0, "magnetic_order_without_4f_moments": "antiferromagnetic"}, "notes_on_the_results": {"notes": ["HSE06's state is the lower of two that were found with the d or f orbitals filled differently, by 2 meV per atom."]}, "run_times": {"this_property": ["Our DFT code, HSE06 single point with band energies, 2 runs (26 atoms, 75 k-points, bands at 9 k-points, spin-polarised): 19 to 26 min each on 32 vCPUs (AMD EPYC).", "Our DFT code, PBEsol+U single point, 2 runs (26 atoms, 9 k-points, spin-polarised): 22 s each on 4 vCPUs (AMD EPYC).", "Our DFT code, PBEsol+U search for the lowest filling of the orbitals (26 atoms, 9 k-points, spin-polarised, light settings): 20 s on 4 vCPUs (AMD EPYC).", "Together these used 24 vCPU-hours."]}}